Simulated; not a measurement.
{"formula": "Ge5Te4S", "space_group": "Imm2", "property": "Seebeck coefficient against doping and temperature", "of": {"carriers": "holes"}, "method": {"name": "Boltzmann equation at a constant relaxation time, on HSE06's bands with spin–orbit coupling, as our own script fitted them to its levels and r²SCAN's", "program": "The DFT code and BoltzTraP2 26.3.1", "known_error": "In our tests on 16 doped crystals with gaps under 1 eV in r²SCAN, it missed 66 measured coefficients by 20 μV/K in the median, and nine in ten by under 70."}, "notes": ["BoltzTraP2 interpolated the bands from 709 k-points that symmetry leaves distinct, and misses further points near the edges by about 4 meV.", "The undoped values hang on the gap, and the coefficient above all on the assumption that electrons and holes have the same relaxation time. At 300 K they hold only for a perfect crystal, since a real one's defects can outnumber so few carriers.", "Each mass is that of one parabolic band with as many holes and the same conductivity or Seebeck coefficient. Those are of the holes alone, and count the undoped crystal's own among them.", "The values without an axis are for grains of all orientations side by side.", "While one sign of carrier conducts, the coefficient depends on how the relaxation time changes with energy, and not on its length. The second set of values has scattering in proportion to the density of states, which in doped crystals missed measurements by more, nearly always falling short, and sometimes had the wrong sign.", "Doping only moves the Fermi level in the static crystal's bands, which is crude at 10²¹ per cm³. Phonon drag and polarons are left out, and whether the crystal can be so doped or so heated isn't calculated."], "caution": "The crystal's structure or ground state is in some doubt; see the notes after the results.", "values": {"net_doping_per_cm3": [1e+18, 1e+19, 1e+20, 1e+21], "seebeck_coefficient_microvolt_per_K": {"300 K": [337, 176, 76, 34], "600 K": [430, 296, 156, 67], "900 K": [174, 329, 219, 99]}, "seebeck_coefficient_with_scattering_by_density_of_states_microvolt_per_K": {"300 K": [230, 83, 0, 11], "600 K": [344, 177, 44, 18], "900 K": [245, 231, 90, 26]}, "seebeck_coefficient_by_axis_microvolt_per_K": {"a": {"300 K": [336, 177, 62, 23], "600 K": [438, 279, 127, 47], "900 K": [249, 318, 183, 74]}, "b": {"300 K": [304, 162, 252, 44], "600 K": [458, 472, 296, 85], "900 K": [120, 420, 324, 122]}, "c": {"300 K": [342, 176, 56, 26], "600 K": [404, 274, 121, 54], "900 K": [90, 278, 179, 82]}}, "conductivity_over_relaxation_time_1e18_per_ohm_m_s": {"300 K": [0.21, 1.9, 14, 90], "600 K": [0.18, 1.6, 13, 86], "900 K": [0.73, 1.5, 11, 82]}, "conductivity_over_relaxation_time_by_axis_1e18_per_ohm_m_s": {"a": {"300 K": [0.41, 3.6, 26, 96], "600 K": [0.33, 2.8, 21, 91], "900 K": [1.1, 2.4, 17, 85]}, "b": {"300 K": [0.032, 0.23, 3.6, 130], "600 K": [0.053, 0.44, 7.0, 130], "900 K": [0.52, 0.92, 9.1, 120]}, "c": {"300 K": [0.2, 1.8, 12, 42], "600 K": [0.16, 1.4, 10, 41], "900 K": [0.62, 1.2, 8.0, 39]}}, "undoped_seebeck_coefficient_microvolt_per_K": {"300 K": 362, "600 K": 187, "900 K": 124}, "undoped_seebeck_coefficient_with_scattering_by_density_of_states_microvolt_per_K": {"300 K": 723, "600 K": 359, "900 K": 234}, "undoped_seebeck_coefficient_by_axis_microvolt_per_K": {"a": {"300 K": 638, "600 K": 338, "900 K": 216}, "b": {"300 K": -562, "600 K": -170, "900 K": 51}, "c": {"300 K": 305, "600 K": 130, "900 K": 38}}, "undoped_conductivity_over_relaxation_time_1e18_per_ohm_m_s": {"300 K": 0.00025, "600 K": 0.075, "900 K": 0.69}, "undoped_conductivity_over_relaxation_time_by_axis_1e18_per_ohm_m_s": {"a": {"300 K": 0.0004, "600 K": 0.12, "900 K": 0.97}, "b": {"300 K": 0.00011, "600 K": 0.038, "900 K": 0.51}, "c": {"300 K": 0.00024, "600 K": 0.07, "900 K": 0.6}}, "undoped_carriers_of_each_sign_per_cm3": {"300 K": 810000000000000.0, "600 K": 3.2e+17, "900 K": 3.6e+18}, "fermi_level_below_the_valence_band_top_eV": {"300 K": [-0.03, 0.05, 0.18, 0.42], "600 K": [-0.13, -0.01, 0.15, 0.41], "900 K": [-0.18, -0.1, 0.1, 0.39]}, "conductivity_mass_in_electron_masses": {"300 K": [0.13, 0.15, 0.2, 0.31], "600 K": [0.17, 0.18, 0.22, 0.33], "900 K": [0.22, 0.22, 0.25, 0.34]}, "seebeck_mass_in_electron_masses": {"300 K": [0.29, 0.36, 0.57, 1.1], "600 K": [0.47, 0.5, 0.7, 1.1], "900 K": [0.67, 0.69, 0.82, 1.2]}, "highest_power_factor_over_relaxation_time_1e10_W_per_m_K2_s": {"300 K": 15, "600 K": 45, "900 K": 82}, "doping_at_that_power_factor_per_cm3": {"300 K": 4e+20, "600 K": 5e+20, "900 K": 6e+20}, "seebeck_coefficient_at_that_power_factor_microvolt_per_K": {"300 K": 61, "600 K": 98, "900 K": 120}, "with_a_coefficient_of_at_least_100_microvolt_per_K": {"highest_power_factor_over_relaxation_time_1e10_W_per_m_K2_s": {"300 K": 6.8, "600 K": 45}, "doping_at_that_power_factor_per_cm3": {"300 K": 3e+19, "600 K": 4e+20}, "seebeck_coefficient_at_that_power_factor_microvolt_per_K": {"300 K": 110, "600 K": 101}}, "gap_of_these_bands_eV": 0.47}, "structure": {"cell": {"a": 4.07, "b": 29.217, "c": 4.345}, "sites": [["Ge", "2a", 0, 0, 0], ["Ge", "4d", 0, 0.2, 0.0633], ["Ge", "4d", 0, 0.4055, 0.0676], ["Te", "4d", 0, 0.099, 0.1328], ["Te", "4d", 0, 0.3021, 0.1307], ["S", "2b", 0, 0.5, 0.1501]], "relaxed_in": "r²SCAN+rVV10", "starting_structure": "a calculated one from the Alexandria database"}, "ground_state": {"method": "r²SCAN+rVV10", "program": "dft", "energy_above_hull_meV_per_atom": 73, "magnetic_order": "none"}, "notes_on_the_results": {"notes": ["The bands are r²SCAN's, corrected by a fit to HSE06's own levels at 51 k-points. Near the edges the fit misses a point that is left out of it by about 11 meV, on average.", "The bands have a gap of 0.47 eV, against a gap of 0.28 eV in r²SCAN with spin–orbit coupling.", "Within 0.3 eV of their top, the valence bands have maxima at a point near k = (0.02, 0.98, 0.4) (4 valleys, in one spin–orbit branch), at a point near k = (0.26, 0, 0.11) (4 valleys, in one spin–orbit branch, 0.18 eV lower), at a point near k = (0.26, 0, 0.11) (4 valleys, in one spin–orbit branch, 0.22 eV lower) and at a point near k = (0, 0.36, 0.43) (4 valleys, in one spin–orbit branch, 0.28 eV lower). Here k is in the reciprocal axes of the conventional cell. Near the conduction band's bottom the fit misses one of HSE06's own levels by 31 meV. Valleys with a barrier of under 15 meV between them count as one. Where the coupling parts the spins, a valley that is named for a point may lie beside it.", "The undoped crystal's own electrons and holes change the coefficient by 10 μV/K or more up to 10¹⁸ per cm³ at 600 K and up to 10¹⁹ at 900 K, and the second set's often at heavier doping and lower temperature too. Those values hang on the gap, and on giving electrons and holes the same relaxation time.", "The highest power factor is sought among the dopings of 10¹⁷ to 10²¹ per cm³ that give the coefficient the carriers' own sign, and leave the Fermi level within 0.5 eV of the gap. At 300 and 600 K its coefficient is under 100 μV/K in size, so the carriers' own conduction of heat would leave a poor thermoelectric.", "The remaining notes are on the crystal's structure and ground state.", "In r²SCAN+rVV10, a gap as narrow as this crystal's is often half the real one, or less."]}, "run_times": {"this_property": ["r²SCAN single point, 2 runs (10 atoms): 12 s (49 k-points) and 18 s (192 k-points) on 4 vCPUs (AMD EPYC).", "r²SCAN single point with band energies (10 atoms, 120 k-points, bands at 128 k-points): 17 s on 16 vCPUs (AMD EPYC).", "r²SCAN single point with band energies, 2 runs (10 atoms, 120 k-points): 21 s (bands at 48 k-points) and 24 s (bands at 63 k-points) on 4 vCPUs (AMD EPYC).", "r²SCAN+SOC single point with band energies, 12 runs (10 atoms, 96 k-points): from 17 s (bands at 9 k-points) to 59 s (bands at 99 k-points) on 16 vCPUs (AMD EPYC), summing to 8.8 min.", "Gaussian-process model of a hybrid's correction to the bands, 4 runs: 4 to 6 s each on 4 vCPUs (AMD EPYC), summing to 22 s.", "HSE06+SOC single point with band energies, 4 runs (10 atoms, 25 k-points, light settings): from 89 s (bands at 9 k-points) to 1.8 min (bands at 12 k-points) on 32 vCPUs (AMD EPYC), summing to 6.4 min.", "BoltzTraP2, band interpolation and Boltzmann transport (10 atoms, 28 bands, 709 irreducible k-points): 36 s on 4 vCPUs (AMD EPYC).", "BoltzTraP2, band interpolation and search for valleys (10 atoms, 28 bands, 709 irreducible k-points): 29 s on 4 vCPUs (AMD EPYC).", "Together these used 6.0 vCPU-hours."]}}